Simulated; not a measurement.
{"formula": "YPo", "space_group": "Fm-3m", "property": "Bader charges", "method": {"name": "r²SCAN+rVV10, with Bader's analysis of the density", "program": "our DFT code", "known_error": "In our tests on over 100 crystals, our DFT code's and VASP's mean charges of an element differed by 0.01 e in the median, and by about 0.3 e at most, in perchlorates, where our DFT code's match a calculation with all the electrons."}, "notes": ["A Bader charge is not an oxidation state: in a salt it's usually smaller, and in an alloy it also counts how the atoms share the space.", "Our own script averages the atoms' charges, and gives any maximum of the density on a bond between two like atoms of a non-metal or metalloid to those atoms.", "Electrons between the atoms, as in an electride, count as an atom's unless the density has a maximum there.", "The values leave out spin–orbit coupling.", "The remaining notes are on the crystal's structure and ground state.", "A real form can lie above another if it is made at high pressure or temperature. DFT can also misrank two forms, as r²SCAN puts rutile above anatase, and hcp Co above bcc.", "One compound that might be among its lowest competing phases, Y₈Po₃ (structure by analogy, space group C2/m, with 44 atoms in its primitive cell), went uncalculated, so the energy above the hull may be too low.", "Nearly all the compounds of Po from which the hull is built are copies of like elements' compounds, so a missing competing phase is likelier than usual."], "values": {"mean_charges_e": {"Y": 1.56, "Po": -1.56}, "mean_basin_volumes_Å3": {"Y": 18.4, "Po": 44.3}}, "structure": {"cell": {"a": 6.304}, "sites": [["Y", "4a", 0, 0, 0], ["Po", "4b", 0.5, 0.5, 0.5]], "relaxed_in": "r²SCAN+rVV10", "starting_structure": "a measured one from the Crystallography Open Database"}, "ground_state": {"method": "r²SCAN+rVV10", "program": "our DFT code", "energy_above_hull_meV_per_atom": 79, "magnetic_order": "none"}, "notes_on_the_results": {"notes": ["The remaining notes are on the crystal's structure and ground state.", "The crystal lies 79 meV per atom above another structure of this formula, one built by analogy with a form of YTe, in space group P-6m2."]}, "run_times": {"this_property": ["Our DFT code, r²SCAN+rVV10 single point with Bader charges (2 atoms, 15×15×15 k-mesh): 8 s on 4 vCPUs (AMD EPYC)."]}}